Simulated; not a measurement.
{"formula": "In2(N2H6)F8·2H2O", "space_group": "P-1", "property": "lattice thermal conductivity", "of": {"temperature_K": 300}, "method": {"name": "the phonons' Boltzmann equation with three-phonon, four-phonon and isotope scattering, and wave-like tunnelling between branches, on forces from r²SCAN+rVV10", "program": "The DFT code, phono3py 4.13 and FourPhonon 1.3, with our own scripts for the force constants", "known_error": "Our test against measurement left out runs that failed such a check."}, "notes": ["An element's sites are numbered in the order in which the structure lists them.", "Wavevectors q are in the reciprocal axes of the conventional cell.", "The remaining notes are on the crystal's structure and ground state.", "The gap in r²SCAN+rVV10 is typically 20 to 30% too narrow, by our tests."], "caution": "Some of these results are doubtful; see the notes after them.", "values": {"conductivity_W_per_m_K": null}, "structure": {"cell": {"a": 5.725, "b": 6.148, "c": 6.743, "alpha": 70.21, "beta": 89.8, "gamma": 81.11}, "sites": [["N", "2i", 0.0632, 0.0345, 0.0732], ["H", "2i", 0.0516, 0.9427, 0.8098], ["H", "2i", 0.0989, 0.3858, 0.2901], ["H", "2i", 0.119, 0.1916, 0.9877], ["H", "2i", 0.2055, 0.9044, 0.1429], ["H", "2i", 0.2301, 0.1325, 0.4439], ["In", "2i", 0.4379, 0.5861, 0.7226], ["O", "2i", 0.2432, 0.2668, 0.3117], ["F", "2i", 0.1391, 0.4264, 0.7783], ["F", "2i", 0.2166, 0.9173, 0.6334], ["F", "2i", 0.3744, 0.6794, 0.0072], ["F", "2i", 0.3869, 0.6918, 0.3829]], "relaxed_in": "r²SCAN+rVV10", "starting_structure": "a measured one from the Crystallography Open Database"}, "ground_state": {"method": "r²SCAN+rVV10", "program": "dft", "energy_above_hull_meV_per_atom": 38, "magnetic_order": "none"}, "notes_on_the_results": {"notes": ["The conductivity isn't settled, since much of the heat would pass by tunnelling between modes, which this method overestimates in a crystal of weakly bound layers, chains or molecules.", "The solution itself came to 1.65 W/(m K), as a mean over directions. That and the figures below may be far off, and count as no values. The force constants were fitted to the forces in 142 randomly displaced supercells, with Born charges found by perturbation theory with r²SCAN.", "By direction, the solution came to 1.39 W/(m K) along a, 1.43 along b and 1.95 along c, and its principal values are 1.16, 1.73 and 2.05. The lowest lies 39° from a. The lowest isn't settled, since much of it is tunnelling between modes, which this method overestimates across weakly bound layers or chains. The middle principal value, 1.73, may be too high, since 40% of it is tunnelling between modes, which this method overestimates across weakly bound chains or molecules.", "The heat capacity is 2.45 MJ/(m³ K). In displacements as large as classical thermal motion's, the cubic forces are 20% of the harmonic ones. The strongest bonds set that figure, which says little of a loosely held atom. Over all the modes, most of which carry little heat, the phonons' widths are on average 7.0% of their frequencies, and would be 4.2% without four-phonon scattering. Four-phonon collisions make 22% of the scattering of those that carry the heat.", "Half of the heat is carried by phonons below 51 cm⁻¹, and nine tenths below 238, in a spectrum that reaches 3324 and whose widest gap runs from 1691 to 2772. Half is carried by free paths of over 9.1 nm, in modes that hold 0.79% of the heat capacity. Half is carried by phonons that are faster than 2.2 km/s, and half by those that live longer than 3.6 ps. These medians follow whichever modes still carry the heat, so more scattering can raise them.", "By frequency, in steps of 50 cm⁻¹ from zero, the shares of the heat are 48, 28, 7, 5, 3, 1, 3 and 3%, with 3% above 400. By branch, counted from the lowest at each wavevector, the first 6 carry 21, 29, 23, 2, 1 and 1%, and the other 66 together 25%.", "These are the 8 modes with the largest shares of the heat on this mesh of 245 wavevectors, each with its number of equivalent wavevectors, its frequency, speed and lifetime, and their joint share: branch 3 at q = (0, 1/7, 0), ×2, 43 cm⁻¹, 5.0 km/s, 7.0 ps, 4.1%; branch 3 at q = (1/7, 0, 0), ×2, 42 cm⁻¹, 5.0 km/s, 5.7 ps, 3.5%; branch 2 at q = (1/7, 0, 0), ×2, 23 cm⁻¹, 2.6 km/s, 16 ps, 2.6%; branch 2 at q = (0, 1/7, 0), ×2, 23 cm⁻¹, 2.6 km/s, 15 ps, 2.5%; branch 2 at q = (0, 0, 1/5), ×2, 32 cm⁻¹, 3.0 km/s, 9.2 ps, 2.5%; branch 3 at q = (0, 1/7, 1/5), ×2, 59 cm⁻¹, 4.7 km/s, 3.9 ps, 2.5%; branch 3 at q = (0, 0, 1/5), ×2, 59 cm⁻¹, 4.7 km/s, 3.6 ps, 2.3%; branch 2 at q = (0, 1/7, 1/5), ×2, 27 cm⁻¹, 2.9 km/s, 8.6 ps, 2.1%. The modes nearest Γ also stand for the longer waves that the mesh misses, so their shares, and those of the lowest frequencies, depend on the mesh. The four-phonon rates are sampled at random, so the lifetime and share of a mode that is scattered mostly that way can be far off.", "It would be 21% higher without four-phonon scattering, the same with one isotope of each element, and the same by relaxation times. Tunnelling between modes gives 37% of it, or 0.61 W/(m K), which is left out of the shares of the heat above. Our own correction for the longest sound waves, which phono3py's mesh samples poorly, gives 11% of the conductivity. In grains of 100 nm, whose walls scatter every phonon, it is 1.51 W/(m K), or 92% as much. That includes 0.61 W/(m K) of tunnelling, which was calculated again with the walls' scattering added to the modes' widths. Of the heat in those grains, tunnelling aside, half is carried below 57 cm⁻¹ and nine tenths below 277, and the lowest three branches carry 68%. Tunnelling isn't calculated again for the mean values without four-phonon scattering and with one isotope of each element, but is held at 0.61 W/(m K).", "By the fitted force constants, the lowest optical mode at Γ is 86 cm⁻¹, moving the atoms mostly along a, with 69% of its kinetic energy on F (35% on F4 and 22% on F3) and 26% on In; and the lowest mode of the waves that double the cell, at q = (1/2, 1/2, 0), is 39 cm⁻¹, moving the atoms mostly along c, with 55% of its kinetic energy on In and 43% on F (15% on F1 and 13% on F3). Under 40 cm⁻¹ the fit can be off by tens of cm⁻¹, and can hide a weak instability. A mode can be low because its atoms are heavy, so these shares needn't show which atom is held most loosely.", "At 300 K its phonons are strongly damped. Heat then also shifts their frequencies, which is left out, and can change the value by a third or more. The widths and the four-phonon share may be too high, and the conductivity too low, since the crystal has stiff bonds, with phonons up to 3324 cm⁻¹, and where such bonds swing, as in a molecular ion, this method can overstate four-phonon scattering. Hydrogen's zero-point motion is large, and its effect on the force constants is left out. In our test, r²SCAN gave LiH 1.5 times its measured conductivity, and NaH 3 times a pressed pellet's.", "A separate calculation of its harmonic spectrum, by frozen waves, found no imaginary mode at its own wavevectors."]}, "run_times": {"this_property": ["Drawing of randomly displaced supercells: 6 s on 4 vCPUs (AMD EPYC).", "r²SCAN+rVV10 single point, 146 runs: from 4 s (72 atoms, 4 k-points) to 30 s (120 atoms, 6 k-points) on 16 vCPUs (AMD EPYC), summing to 22 min.", "r²SCAN DFPT permittivity and Born charges with their ground state (24 atoms, 48 k-points, further k-points of its own for the field's response): 15 s on 16 vCPUs (AMD EPYC).", "phono3py and FourPhonon, phonon Boltzmann transport with three-phonon scattering and randomly sampled four-phonon processes, after a fit of force constants to given forces (24 atoms, 245 three-phonon q-points): 23 min on 16 vCPUs (AMD EPYC).", "Together these used 12 vCPU-hours."]}}